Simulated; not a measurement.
{"formula": "Ni6Zn5In", "space_group": "Immm", "property": "electric field gradients and quadrupole couplings", "method": {"name": "r²SCAN", "program": "our DFT code", "known_error": "In our tests on 74 crystals, 83 quadrupole couplings of various elements lay typically 10% from the measured ones, and within 25% four times in five, though small ones can be far off."}, "notes": ["The gradients are for atoms at rest. Vzz is the tensor's principal value of largest size. A coupling is the size of eQVzz/h, for the isotope's tabulated quadrupole moment Q (Stone, IAEA, INDC(NDS)-0833, 2021). A site's number counts its element's sites in the structure's order.", "Spin–orbit coupling is left out, which can move the gradients at and beside In. In our tests it moved some heavy elements' by next to nothing, and Bi's in Bi₂Se₃ by over half."], "caution": "Some of these results are doubtful; see the notes after them.", "values": {"sites": {"Ni1": {"Vzz_1e21_V_per_m2": 1.29, "asymmetry": 0.12, "isotope": "61Ni", "quadrupole_coupling_size_MHz": 5.07, "highest_NQR_line_MHz": 2.54}, "Ni2": {"Vzz_1e21_V_per_m2": 1.65, "asymmetry": 0.02, "isotope": "61Ni", "quadrupole_coupling_size_MHz": 6.46, "highest_NQR_line_MHz": 3.23}, "Zn1": {"Vzz_1e21_V_per_m2": 1.2, "asymmetry": 0.16, "isotope": "67Zn", "quadrupole_coupling_size_MHz": 3.54, "highest_NQR_line_MHz": 1.06}, "Zn2": {"Vzz_1e21_V_per_m2": -1.36, "asymmetry": 0.07, "isotope": "67Zn", "quadrupole_coupling_size_MHz": 4.01, "highest_NQR_line_MHz": 1.2}, "Zn3": {"Vzz_1e21_V_per_m2": -1.96, "asymmetry": 0.22, "isotope": "67Zn", "quadrupole_coupling_size_MHz": 5.79, "highest_NQR_line_MHz": 1.72}, "In": {"Vzz_1e21_V_per_m2": -4.65, "asymmetry": 0.37, "Vzz_axis": "along b", "isotope": "115In", "quadrupole_coupling_size_MHz": 86.8, "highest_NQR_line_MHz": 14.3}}}, "structure": {"cell": {"a": 3.835, "b": 6.6, "c": 11.55}, "sites": [["Ni", "4g", 0, 0.2334, 0], ["Ni", "8l", 0, 0.2572, 0.3303], ["Zn", "2b", 0, 0.5, 0.5], ["Zn", "4i", 0, 0, 0.1693], ["Zn", "4j", 0.5, 0, 0.3301], ["In", "2c", 0.5, 0.5, 0]], "relaxed_in": "r²SCAN", "starting_structure": "a calculated one from the Alexandria database"}, "ground_state": {"method": "r²SCAN", "program": "our DFT code", "energy_above_hull_meV_per_atom": 38, "magnetic_order": "none"}, "notes_on_the_results": {"notes": ["By Löwdin's projections, In's p orbital along the axis of Vzz holds 1.04 electrons, and the two across it 1.01 each on average. These counts move charge from anions to cations, so they compare only between sites with like neighbours, and to about 0.03 electron. In our tests an imbalance of under 0.2 electron followed the gradient poorly.", "The gradient at Ni1 and Ni2 is less sure than the known error says. In our repeats of gradients over 0.3 × 10²¹ V/m² that passed our other checks, our DFT code's and VASP's sizes differed by over a quarter at 17 of 48 sites of Ni and 12 of 44 of Ir, against 4% of all others.", "At Ni1, Ni2, Zn1, Zn2 and Zn3, a coarser mesh of k-points may change the gradient by up to a quarter, or by 0.04 × 10²¹ V/m² where it is small."]}, "run_times": {"this_property": ["Our DFT code, r²SCAN single point with electric field gradients, 2 runs (12 atoms): 12 s (648 k-points) and 19 s (1,296 k-points) on 16 vCPUs (AMD EPYC).", "Our DFT code, r²SCAN single point (12 atoms, 648 k-points): 17 s on 16 vCPUs (AMD EPYC).", "Together these used 13 vCPU-minutes."]}}